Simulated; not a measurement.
{"formula": "NiHfTe2", "space_group": "Cmce", "property": "optical response and colour of a metal", "method": {"name": "r²SCAN+rVV10", "program": "dft", "known_error": "In our tests on 21 metals, its reflectance near 633 nm missed the measured one by 4 percentage points in the median, but by 19 to 28 in copper, TiN and AuAl₂, and in an earlier test by 38 in VN."}, "notes": ["The spectrum is that of independent particles, without local fields or spin–orbit coupling. The free electrons' damping isn't calculated, but taken as 0.1 eV. The transitions between bands are smeared by 0.1 eV, and their lifetimes, which would smooth peaks and dips, are left out.", "A reflectance is a flat surface's at normal incidence, and the colour is that of its mirror reflection in daylight. They and ε are means over polarisations. The film is free-standing and has that mean ε, and the sunlight is AM1.5G. The sphere is far smaller than the wavelength, and a value for a range is a mean over photon energy. The dip is the lowest clear local minimum from 390 to 750 nm, and its place is only rough.", "Local fields would change ε most for light polarised perpendicular to its layers.", "The lowest plasmon is taken as the first energy at which ε₁ rises through zero with an ε₂ under 2, or under 5 if that zero is sharp. The strongest peak of energy loss can lie far higher. Over 8 eV ε₁ often grazes zero, so the plasmon can be many eV wide, and another zero could have counted. Its energy hasn't been tested against measurement."], "structure": {"cell": {"a": 7.971, "b": 14.758, "c": 6.625}, "sites": [["Ni", "8f", 0, 0.059, 0.1439], ["Hf", "8d", 0.2894, 0, 0], ["Te", "8e", 0.25, 0.1586, 0.25], ["Te", "8f", 0, 0.1089, 0.7613]], "relaxed_in": "r²SCAN+rVV10", "starting_structure": "a calculated one from the Open Quantum Materials Database"}, "values": {"unscreened_plasma_energy_of_free_electrons_eV": 1.69, "least_unscreened_plasma_energy_over_polarisations_eV": 0.95, "polarisation_of_plasmon_and_onset": "along a", "lowest_plasmon_eV": 17.96, "interband_onset_eV": null, "reflectance_percent": {"450 nm": 34, "550 nm": 35, "633 nm": 42, "650 nm": 42}, "permittivity_at_633_nm": {"ε1": 6.2, "ε2": 13}, "dip_in_reflectance": {"wavelength_nm": 480, "reflectance_percent": 33}, "interband_ε2": {"0.5 eV": 15, "0.75 eV": 19, "1 eV": 12, "1.25 eV": 9.1, "1.5 eV": 9.1, "2 eV": 12, "3 eV": 8.4, "5 eV": 7.6}, "colour_CIELAB": {"L*": 66, "a*": 5, "b*": 3, "C*": 6}, "sunlight_absorbed_by_an_opaque_piece_percent": 61, "daylight_through_a_10_nm_film_percent": 42, "width_of_hyperbolic_range_eV": 0.0, "absorption_of_a_small_sphere_in_water_um2_per_um3": {"400 to 700 nm": 12, "700 to 1350 nm": 5.3}, "mean_interband_ε2_from_800_to_2500_nm": 13}, "ground_state": {"method": "r²SCAN+rVV10", "program": "dft", "energy_above_hull_meV_per_atom": 77, "magnetic_order": "none"}, "notes_on_the_results": {"notes": ["The free electrons' plasma energy is 1.69 eV (2.1 along a, 1.0 along b and 1.8 along c). The plasmon is given for light polarised along a, where the crystal conducts best. That polarisation's ε₁ first rises through zero at 0.51 eV, but with an ε₂ of 31 that is too damped to count as a plasmon. The lowest zero that is sharp, or has little loss, is the plasmon at 17.96 eV.", "Up to 8 eV, the mean ε₂ of the transitions between bands has local peaks of 13 at 1.9 eV and 11 at 3.5 eV. For light polarised along a, the ε₂ of the transitions between bands is already over 1 at 0.3 eV, the lowest energy that is looked at, so no onset is given. A clear window, in which it stays under 1 just above the plasmon, is looked for only where the plasmon lies under 5 eV.", "At 633 nm, by axis, ε is 7.7 + 13i along a, 9.9 + 7.2i along b and 1.1 + 19i along c. Depending on the polarisation, it reflects 40% along a, 33% along b and 52% along c, a contrast of 19 points.", "Between 0.5 and 5 eV, a small sphere of it in water absorbs with its most prominent peak at 1.26 eV, where its cross-section for each volume is 6.5 μm² per μm³ and ε is 1.5 + 9.2i for the polarisation that absorbs most. By 5 eV that cross-section has risen further, to 40. The sphere's plasmon needs ε₁ near −3.5 and a small ε₂.", "From 5.58 eV to 6.82 eV, ε₁ is negative for one polarisation and positive for another, and that is the widest of several such stretches. But to count as hyperbolic it has to be larger in size than ε₂ in both, and no such range is 0.05 eV wide. Within that stretch it comes nearest at 5.92 eV, where ε is 2.5 + 7.6i along a, 1.6 + 9.6i along b and −1.2 + 7.7i along c.", "The remaining notes are on the crystal's structure and ground state.", "The crystal lies 77 meV per atom above another structure of this formula, one from our own calculations in space group P3m1."]}, "run_times": {"this_property": ["r²SCAN+rVV10 single point with independent-particle optics (16 atoms, 160 k-points, 80-point k-mesh for the optics, 301 bands, k·p interpolation between the k-points): 2.7 min on 16 vCPUs (Intel Xeon)."]}}